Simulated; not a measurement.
{"formula": "Mn3Sn(PO4)6", "space_group": "P1", "property": "Bader charges", "method": {"name": "r²SCAN+U (U = 1.7 eV on Mn), with Bader's analysis of the density", "program": "our DFT code", "known_error": "In our tests on over 100 crystals, our DFT code's and VASP's mean charges of an element differed by 0.01 e in the median, and by about 0.3 e at most, in perchlorates, where our DFT code's match a calculation with all the electrons."}, "notes": ["Sites are numbered by element in the order of the structure's list, and are given only where an element's atoms differ by 0.05 e or more.", "A Bader charge is not an oxidation state: in a salt it's usually smaller, and in an alloy it also counts how the atoms share the space.", "Our own script averages the atoms' charges, and gives any maximum of the density on a bond between two like atoms of a non-metal or metalloid to those atoms.", "The values leave out spin–orbit coupling.", "The remaining notes are on the crystal's structure and ground state.", "In our tests on oxides, the gap in r²SCAN with a U missed measured ones by 0.5 eV on average, and was about as often too wide as too narrow.", "r²SCAN+U can choose the wrong magnetic order, or give one to a crystal that really has none."], "caution": "The crystal's structure or ground state is in some doubt; see the notes after the results.", "values": {"mean_charges_e": {"Mn": 2.16, "Sn": 2.81, "P": 3.9, "O": -1.36}, "charges_of_unlike_sites_e": {"O1": -1.33, "O2": -1.28, "O3": -1.39, "O4": -1.28, "O5": -1.28, "O6": -1.46, "O7": -1.33, "O8": -1.48, "O9": -1.38, "O10": -1.34, "O11": -1.45, "O12": -1.3, "O13": -1.3, "O14": -1.49, "O15": -1.29, "O16": -1.46, "O17": -1.49, "O18": -1.28, "O19": -1.35, "O20": -1.37, "O21": -1.36, "O22": -1.37, "O23": -1.29, "O24": -1.39}, "mean_basin_volumes_Å3": {"Mn": 6.6, "Sn": 9.1, "P": 2.8, "O": 15.2}}, "structure": {"cell": {"a": 8.186, "b": 8.209, "c": 8.637, "alpha": 61.69, "beta": 89.78, "gamma": 60.17}, "sites": [["Mn", "1a", 0, 0, 0], ["Mn", "1a", 0.2104, 0.5771, 0.6297], ["Mn", "1a", 0.7126, 0.5916, 0.1074], ["Sn", "1a", 0.4989, 0.0181, 0.4696], ["P", "1a", 0.0954, 0.0884, 0.2974], ["P", "1a", 0.3174, 0.086, 0.8084], ["P", "1a", 0.3973, 0.5181, 0.3007], ["P", "1a", 0.6013, 0.5031, 0.8111], ["P", "1a", 0.8303, 0.7826, 0.3029], ["P", "1a", 0.8965, 0.7923, 0.8056], ["O", "1a", 0.1029, 0.6683, 0.7877], ["O", "1a", 0.1143, 0.0637, 0.1301], ["O", "1a", 0.153, 0.8699, 0.4726], ["O", "1a", 0.1675, 0.0215, 0.8473], ["O", "1a", 0.2028, 0.6994, 0.1389], ["O", "1a", 0.2309, 0.159, 0.3113], ["O", "1a", 0.2428, 0.3028, 0.7987], ["O", "1a", 0.3436, 0.1123, 0.6269], ["O", "1a", 0.3598, 0.4884, 0.4823], ["O", "1a", 0.4576, 0.4433, 0.7906], ["O", "1a", 0.4734, 0.3078, 0.3015], ["O", "1a", 0.5145, 0.9014, 0.9676], ["O", "1a", 0.5445, 0.5865, 0.2649], ["O", "1a", 0.5571, 0.7098, 0.635], ["O", "1a", 0.5862, 0.5348, 0.9747], ["O", "1a", 0.621, 0.9047, 0.3116], ["O", "1a", 0.7434, 0.9385, 0.6187], ["O", "1a", 0.8132, 0.312, 0.8502], ["O", "1a", 0.8517, 0.9686, 0.1577], ["O", "1a", 0.8601, 0.6175, 0.2503], ["O", "1a", 0.8662, 0.6127, 0.9488], ["O", "1a", 0.8772, 0.9498, 0.8627], ["O", "1a", 0.881, 0.2727, 0.2607], ["O", "1a", 0.9814, 0.6493, 0.4914]], "relaxed_in": "r²SCAN+U (U = 1.7 eV on Mn)", "starting_structure": "a calculated one from the Alexandria database"}, "ground_state": {"method": "r²SCAN+U", "program": "our DFT code", "energy_above_hull_meV_per_atom": 87, "magnetic_order": "antiferromagnetic", "kind_of_order_is_decided_in_this_method": false}, "notes_on_the_results": {"notes": ["The basins leave out 3% of the cell, where the density is under 0.001 electrons per bohr³.", "The remaining notes are on the crystal's structure and ground state.", "The crystal's relaxation began in space group R3 with 34 atoms in the primitive cell, and didn't keep that symmetry.", "The magnetic order is undecided, since the lowest states are too close to rank with confidence.", "Against the structure on which the magnetic orders were first compared, the lowest one's relaxation shifts atoms by up to 0.20 Å.", "The magnetic order is in doubt, since the runs that ranked the orders may have filled the orbitals differently.", "The ground state's band edges weren't searched for again with spin–orbit coupling, so its gap with that may be too wide."]}, "run_times": {"this_property": ["Our DFT code, r²SCAN+U single point with Bader charges (68 atoms, 108 k-points, spin-polarised): 6.1 min on 32 vCPUs (AMD EPYC)."]}}